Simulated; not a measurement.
{"formula": "NdPO4", "space_group": "P2_1/c", "property": "large polarons", "method": {"name": "r²SCAN, by Fröhlich's model and Feynman's solution of it, from the band masses, the Born charges and the vibrations at Γ", "program": "our DFT code", "known_error": "In our tests on six simple semiconductors and halides, the electrons' coupling lay within 20% of the value that follows from measurements in five (listed by Devreese, arXiv:cond-mat/0004497) and was half of it in CuCl (whose measured phonon we took from memory), and holes, edges of d or f bands and compounds of Pb, Bi or Po weren't tested; none of those tests used our PAW files with 4f in the core."}, "notes": ["With 4f held in the core, the band edges are those of the other electrons, and the real crystal may have a 4f level between them.", "Masses are in electron masses, at the polar phonons' energy from each band edge, and α is the Fröhlich coupling. The model leaves out short-range forces, which can trap a carrier whatever its α.", "Here k is in the reciprocal vectors of the cell that is given.", "The remaining notes are on the crystal's structure and ground state.", "Nd is calculated as trivalent, with its 4f electrons held in the core, so their moment and levels are left out. Its PAW file is pslibrary's, regenerated with an added f projector that was set by agreement with VASP.", "The gap in r²SCAN is usually too narrow, but the 4f levels that are left out, above all Pr's and Tb's, can really lie inside a wide gap, and make the real one narrower still."], "caution": "The crystal's structure or ground state is in some doubt; see the notes after the results.", "values": {"electron_frohlich_coupling": 4.0, "electron_polaron_binding_meV": 244, "electron_polaron_mass_m_e": 4.2, "hole_frohlich_coupling": 6.58, "hole_polaron_binding_meV": null, "hole_polaron_mass_m_e": null, "mean_longitudinal_polar_phonon_meV": 58}, "structure": {"cell": {"a": 6.413, "b": 6.984, "c": 8.152, "beta": 126.19}, "sites": [["Nd", "4e", 0.183, 0.1575, 0.2822], ["P", "4e", 0.3097, 0.6622, 0.1969], ["O", "4e", 0.1179, 0.6674, 0.6185], ["O", "4e", 0.1913, 0.5051, 0.2506], ["O", "4e", 0.3359, 0.6044, 0.0275], ["O", "4e", 0.4132, 0.2122, 0.1248]], "relaxed_in": "r²SCAN", "starting_structure": "a measured one from the Crystallography Open Database"}, "ground_state": {"method": "r²SCAN", "program": "our DFT code", "energy_above_hull_meV_per_atom": 0, "magnetic_order_without_4f_moments": "none"}, "notes_on_the_results": {"notes": ["ε∞ is 3.31 and ε₀ is 10.8, and 1/ε∞ − 1/ε₀, as a mean over directions, is 0.209. The longitudinal polar modes that screen most lie between 32 and 142 meV. One mean stands for them only roughly.", "Electrons, at Γ: the conductivity mass is 1.4, and α uses ⟨√m⟩² = 1.4. Summed over the polar modes, α is 4.00, and with a mean phonon of 58 meV the length √(ħ/2mω) is 6.9 Å. The polaron is bound by 244 meV, and its mass is 4.2. With the band's anisotropy, the coupling adds to the polaron's mass, to first order, as α = 4.65 would in a round band. By direction and band, the masses run from about 0.65 to 2.4 or more, so one mass stands for them only roughly. Another valley at a point near k = (0, 0.42, 0), 0.07 eV further from the gap, is left out.", "Holes, at the zone-boundary point k = (0.5, 0, 0): the conductivity mass is 4.0, and α uses ⟨√m⟩² = 3.8. Summed over the polar modes, α is 6.58, and with a mean phonon of 58 meV the length √(ħ/2mω) is 4.2 Å. The polaron is bound by 433 meV, and its mass is 59. With the band's anisotropy, the coupling adds to the polaron's mass, to first order, as α = 8.24 would in a round band. By direction and band, the masses run from about 1.5 to 11 or more, so one mass stands for them only roughly. The polaron's binding and mass count as no value, since so strongly coupled a carrier may well trap itself and hop, which a large polaron's model doesn't describe. Another valley at Γ, 0.06 eV further from the gap, is left out.", "Each band within 0.12 eV of an edge is calculated out to 0.4 Å⁻¹ from it, and interpolated smoothly between the calculated directions. The conductivity mass is from the carriers' mean squared speed in those bands, by Boltzmann's weights. Their kT is set to two fifths of the phonons' energy, so that a parabolic band's current would be carried at that energy.", "For the coupling and the range of masses, a band is taken as a parabola in each direction, which understates α and the polaron's mass where it flattens further out. Where it doesn't reach the phonons' energy, the parabola is fitted where it comes nearest to that, and is rough. In the coupling, a split-off band counts by its Boltzmann factor at 300 K, or is left out if it's over 0.04 eV away and flat in some direction. A polaron's mass is the conductivity mass times the factor that Feynman's whole solution gives for the ellipsoid that best fits its band.", "The remaining notes are on the crystal's structure and ground state.", "Only estimates put some other structures of this formula higher, so one may still be lower. They rest partly on a stored DFT result in VASP's r²SCAN+D3, shifted by a fit to the scale of our DFT code's r²SCAN, and partly on a structure that a learned potential relaxed, and DFT didn't."]}, "run_times": {"this_property": ["Our DFT code, r²SCAN DFPT Γ-point phonons, permittivity and Born charges with their ground state (24 atoms, 36 k-points): 6.7 min on 16 vCPUs (AMD EPYC).", "Our DFT code, r²SCAN single point with band energies, 2 runs (24 atoms, 36 k-points, bands at 105 k-points): 13 s each on 16 vCPUs (AMD EPYC).", "Our DFT code, r²SCAN single point with band energies, 5 runs (24 atoms, 36 k-points): from 10 s (bands at 5 k-points) to 16 s (bands at 16 k-points) on 4 vCPUs (AMD EPYC), summing to 67 s.", "Together these used 2.0 vCPU-hours."]}}